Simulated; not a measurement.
{"formula": "Y4Pt3Zn", "space_group": "Pmm2", "property": "relaxed structure and formation energy", "method": {"name": "r²SCAN", "program": "our DFT code", "known_error": "On alloys and other crystals with few anions or none in our tests, it missed measured formation enthalpies by 0.05 eV per atom and volumes by 1.5% on average. Its competing phases and elements may have used any of our builds. Put on one zero, their energies agreed within 0.13 meV per atom in nine of ten, but about one magnetic run in fifty ended in another state."}, "notes": ["A learned potential took the relaxation's first steps, and DFT finished it. No distortion of lower symmetry was looked for, except any that an order of spins or orbitals brings, so the crystal may be unstable against one.", "The values with spin–orbit coupling rest on a further run, with no atom moved. All the others leave it out. In our tests on six compounds, our DFT code and VASP differed by 0.01 eV per atom on average in the coupling's effect on the formation energy.", "The hull is built from a list of measured and predicted phases of these elements, in the same method. Most of those were relaxed by a learned potential and then loosely by DFT, which in a few left the potential's cell as it was.", "In our tests the cohesive energies of 22 transition metals missed by 0.4 eV per atom on average, and a compound carries its elements' errors in proportion.", "The states at the Fermi level are averaged over about 0.1 eV.", "A label such as Y1 counts that element's sites, in the structure's order.", "The formation energy is relative to hcp Y (ferromagnetic in r²SCAN, unlike the real metal; the moments lower that metal by about 40 meV per Y atom), fcc Pt and hcp Zn.", "Our list of phases has no other structure of this formula, so none was compared."], "structure": {"cell": {"a": 3.796, "b": 4.451, "c": 10.613}, "sites": [["Y", "1a", 0, 0, 0], ["Y", "1b", 0, 0.5, 0.2865], ["Y", "1c", 0.5, 0, 0.5027], ["Y", "1d", 0.5, 0.5, 0.7721], ["Pt", "1a", 0, 0, 0.7283], ["Pt", "1b", 0, 0.5, 0.5532], ["Pt", "1c", 0.5, 0, 0.2147], ["Zn", "1d", 0.5, 0.5, 0.0662]], "relaxed_in": "r²SCAN", "before_relaxation": {"source": "a calculated one from the Alexandria database", "space_group": "Pmm2", "cell": {"a": 3.788, "b": 4.486, "c": 10.702}, "sites": [["Y", "1a", 0, 0, 0], ["Y", "1b", 0, 0.5, 0.2872], ["Y", "1c", 0.5, 0, 0.5026], ["Y", "1d", 0.5, 0.5, 0.7736], ["Pt", "1a", 0, 0, 0.7286], ["Pt", "1b", 0, 0.5, 0.5536], ["Pt", "1c", 0.5, 0, 0.2161], ["Zn", "1d", 0.5, 0.5, 0.0644]]}}, "values": {"formation_energy_eV_per_atom": -1.118, "energy_above_hull_meV_per_atom": 0, "cohesive_energy_eV_per_atom": 5.49, "band_gap_eV": 0.0, "states_at_fermi_level_per_eV_per_atom": 0.57, "unenhanced_sommerfeld_coefficient_mJ_per_K2_per_mol_of_atoms": 1.34, "density_g_per_cm3": 9.32, "volume_Å3_per_atom": 22.42, "magnetic_order": "none", "formation_energy_with_spin_orbit_eV_per_atom": -1.099, "band_gap_with_spin_orbit_eV": 0.0, "states_at_fermi_level_with_spin_orbit_per_eV_per_atom": 0.55, "dimensions_of_bonding": 3, "is_polar": true, "nearest_neighbours_Å": {"Pt–Zn": 2.73, "Y–Pt": 2.83}, "neighbours": {"Y1": "3 Pt (1 at 2.88 and 2 at 2.97 Å) and 4 Zn at 3.01 Å", "Y2": "5 Pt (1 at 2.83 and 4 at 3.02 Å), 2 Zn at 3.01 Å and 8 Y (4 at 3.72, 2 at 3.77 and 2 at 3.80 Å)", "Y3": "7 Pt (4 at 2.97 and 3 at 3.06 Å) and 8 Y (2 at 3.62, 4 at 3.72 and 2 at 3.80 Å)", "Y4": "6 Pt (4 at 2.96 and 2 at 3.00 Å), 1 Zn at 3.12 Å and 2 Y at 3.62 Å", "Pt1 and Pt2": "7 Y at 2.83 to 3.06 Å and 2 Pt at 2.90 Å", "Pt3": "2 Zn at 2.73 Å and 7 Y (2 at 2.97, 4 at 3.02 and 1 at 3.06 Å)", "Zn": "2 Pt at 2.73 Å (109° apart) and 7 Y (6 at 3.01 and 1 at 3.12 Å)"}, "shortest_distances_of_other_pairs_Å": {"Zn–Zn": 3.8}, "lowest_mixture_of_other_formulas": [{"formula": "YPt", "space_group": "Pnma", "share_of_atoms": 0.5, "formation_energy_eV_per_atom": -1.351, "structure_is_from": "the Materials Project"}, {"formula": "Y2PtZn", "space_group": "P2_1/m", "share_of_atoms": 0.5, "formation_energy_eV_per_atom": -0.884, "structure_is_from": "Alexandria"}], "energy_above_that_mixture_meV_per_atom": 0}, "notes_on_the_results": {"notes": ["The relaxed crystal is itself among the listed phases, one from Alexandria.", "No lower state came from starting with parallel or opposed spins."]}, "run_times": {"relaxation_and_ground_state": ["The learned potential PET-MAD, first guess at the structure, which DFT may not use (8 atoms): 15 s on 4 vCPUs (AMD EPYC).", "Our DFT code, r²SCAN single point, 13 runs (8 atoms): from 13 s (168 k-points, light settings) to 40 s (504 k-points) on 4 vCPUs (AMD EPYC), summing to 6.4 min.", "Our DFT code, r²SCAN relaxation (8 atoms, 210 k-points, 5 steps): 12 s on 16 vCPUs (AMD EPYC).", "Our DFT code, r²SCAN single point with band energies (8 atoms, 252 k-points, bands at 237 k-points): 14 s on 16 vCPUs (AMD EPYC).", "Our DFT code, r²SCAN single point with density of states (8 atoms, 120 k-points, 960-point k-mesh for the density of states): 10 s on 16 vCPUs (AMD EPYC).", "Our DFT code, r²SCAN+SOC single point with density of states (8 atoms, 120 k-points, 960-point k-mesh for the density of states): 36 s on 16 vCPUs (AMD EPYC).", "Together these used 46 vCPU-minutes."]}}